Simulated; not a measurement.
{"formula": "TlCuTiTe3", "space_group": "P2_1/m", "property": "spin–orbit splittings at the band edges", "method": {"name": "r²SCAN with spin–orbit coupling", "program": "dft", "known_error": "In our tests on 11 semiconductors with no atom heavier than tellurium, r²SCAN's split-off energies were typically 5% under the measured ones (in Carrier and Wei, arXiv:cond-mat/0403409), while its gaps are usually too narrow, and its spin splittings have had only one test against measurement (Sakano et al., arXiv:1205.3005)."}, "notes": ["The bands, and so the gap, were made self-consistent with spin–orbit coupling, with no atom moved.", "The crystal has an inversion, which with time reversal keeps every level twofold, so no band's spins are split.", "Coordinates of k are in the reciprocal axes of the conventional cell.", "The remaining notes are on the crystal's structure and ground state.", "The ground state's two gaps alone don't show whether spin–orbit coupling has inverted the bands.", "r²SCAN+rVV10 puts Cu's and Ag's filled d levels too high, so such a compound's gap is typically 0.6 to 1.1 eV too narrow, and can close."], "caution": "Some of these results are doubtful; see the notes after them.", "values": {"r²SCAN_gap_without_the_coupling_eV": 0.14, "r²SCAN_gap_with_the_coupling_eV": 0.07, "valence_top_at": "zone-boundary point k = (0.5, 0, −0.5)", "conduction_bottom_at": "near k = (0.21, 0, 0)", "valence_spin_splitting_meV": 0, "valence_spin_splitting_coefficient_α_eV_Å": 0, "conduction_spin_splitting_meV": 0, "conduction_spin_splitting_coefficient_α_eV_Å": 0}, "structure": {"cell": {"a": 8.504, "b": 3.973, "c": 10.364, "beta": 112.23}, "sites": [["Tl", "2e", 0.2195, 0.25, 0.2115], ["Cu", "2e", 0.4222, 0.25, 0.8994], ["Ti", "2e", 0.79, 0.25, 0.3255], ["Te", "2e", 0.4247, 0.25, 0.6509], ["Te", "2e", 0.7509, 0.25, 0.0563], ["Te", "2e", 0.9548, 0.25, 0.6222]], "relaxed_in": "r²SCAN+rVV10", "starting_structure": "a calculated one from the Materials Project"}, "ground_state": {"method": "r²SCAN+rVV10", "program": "dft", "energy_above_hull_meV_per_atom": 0, "magnetic_order": "none"}, "notes_on_the_results": {"notes": ["In so narrow a gap the coupling may have inverted the bands, which this calculation doesn't check.", "Without the coupling, neither edge is a threefold level that lies clear of the other bands, so no split-off energy is given."]}, "run_times": {"this_property": ["r²SCAN single point, 2 runs (12 atoms): 13 s (32 k-points) and 26 s (120 k-points) on 4 vCPUs (AMD EPYC).", "r²SCAN single point with band energies, 2 runs (12 atoms, 72 k-points): 16 s (bands at 32 k-points) and 23 s (bands at 143 k-points) on 16 vCPUs (AMD EPYC).", "r²SCAN single point with band energies (12 atoms, 72 k-points, bands at 10 k-points): 19 s on 4 vCPUs (AMD EPYC).", "r²SCAN+SOC single point with band energies (12 atoms, 48 k-points, with a search for the band edges over many further k-points): 24 s on 16 vCPUs (AMD EPYC).", "Together these used 21 vCPU-minutes."]}}